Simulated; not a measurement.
{"formula": "Hg2P3Cl", "space_group": "C2/c", "property": "surface energy and band edges", "of": {"face": "(1 1 -1)", "terminations": ["P, with Hg at 0.53 Å, P at 1.05 Å and P at 1.19 Å beneath it as cut", "Cl, with Hg at 0.21 Å beneath it as cut"]}, "method": {"name": "r²SCAN on a slab", "program": "dft"}, "notes": ["The slab's two sides differ, so its energy and stress are their means, and any pair of numbers is in the order of the terminations.", "The slab is bare and stoichiometric. A learned potential (PET-OMat) chose its cut.", "The values leave out spin–orbit coupling.", "The remaining notes are on the crystal's structure and ground state.", "The gap in r²SCAN is typically 20 to 30% too narrow, by our tests."], "caution": "Some of these results are doubtful; see the notes after them.", "values": {"mean_surface_energy_J_per_m2": null, "ionisation_energy_eV": null, "electron_affinity_eV": null}, "structure": {"cell": {"a": 7.902, "b": 8.888, "c": 7.697, "beta": 97.99}, "sites": [["Hg", "8f", 0.2238, 0.1352, 0.1673], ["P", "4e", 0, 0.306, 0.25], ["P", "8f", 0.117, 0.4426, 0.4736], ["Cl", "4e", 0, 0.8722, 0.25]], "relaxed_in": "r²SCAN", "starting_structure": "a calculated one from the Materials Project", "slab": {"atoms": 60, "thickness_A": 24.5, "surface_cell": {"a": 5.95, "b": 9.28, "gamma": 98.7}}}, "ground_state": {"method": "r²SCAN", "program": "dft", "energy_above_hull_meV_per_atom": 0, "magnetic_order": "none"}, "notes_on_the_results": {"notes": ["As cut, the slab has an electric field inside, from a polar cut or from charge that passes between its sides, and it wasn't relaxed. Another termination of this face needn't have one. Such a field tilts a slab's levels, and makes its energy depend on its thickness. So its figures are unreliable, and none is given as a value.", "The cut breaks 5.5 Hg–Cl (3.04 to 3.45 Å), 3.7 Hg–P (2.46 to 2.48 Å) and 1.8 P–P (2.20 Å) bonds per nm², besides 1.8 Hg–P (2.96 Å) contacts, for the two new faces together."], "on_the_method": {"known_error": "None applies, since it gives no value."}}, "run_times": {"this_property": ["The learned potential PET-OMat, first guess at the structure, which DFT may not use (12 atoms): 10 s on 4 vCPUs (AMD EPYC).", "The learned potential PET-OMat, screening and relaxations of candidate slabs, 3 runs (at most 128 atoms): from 85 s (1 face) to 9.7 min (15 faces) on 16 vCPUs (AMD EPYC), summing to 13 min.", "r²SCAN single point, 10 runs: from 14 s (24 atoms, 12 k-points, cell with vacuum) to 3.0 min (60 atoms, 60 k-points, cell with vacuum) on 16 vCPUs (AMD EPYC), summing to 8.9 min.", "r²SCAN single point, 5 runs: from 12 s (12 atoms, 60 k-points) to 37 s (36 atoms, 4 k-points, cell with vacuum) on 4 vCPUs (AMD EPYC), summing to 95 s.", "r²SCAN relaxation in a fixed cell, 7 runs (cell with vacuum): from 20 s (24 atoms, 9 k-points, 8 steps) to 2.1 min (60 atoms, 28 k-points, 7 steps) on 16 vCPUs (AMD EPYC), summing to 6.2 min.", "HSE06 single point with band energies (12 atoms, 63 k-points, bands at 3 k-points): 23 s on 16 vCPUs (AMD EPYC).", "r²SCAN single point with band energies, 2 runs (12 atoms, bands at 1 k-point): 8 s (30 k-points) and 10 s (63 k-points) on 4 vCPUs (AMD EPYC).", "r²SCAN single point with band energies, 2 runs (cell with vacuum): 45 s (36 atoms, 12 k-points, bands at 29 k-points) and 61 s (60 atoms, 9 k-points, bands at 16 k-points) on 16 vCPUs (AMD EPYC).", "HSE06 single point, 3 runs (cell with vacuum): from 33 s (24 atoms, 6 k-points) to 2.3 min (36 atoms, 12 k-points) on 16 vCPUs (AMD EPYC), summing to 3.9 min.", "Together these used 9.2 vCPU-hours.", "These runs were for 4 cuts of its faces together."]}}